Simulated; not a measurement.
{"formula": "MgV2O4", "space_group": "P1", "property": "a calculation that gave no result", "of": {"calculation": "the dielectric response"}, "method": {"name": "the dielectric response, for the crystal as relaxed in r²SCAN+U (U = 1 eV on V)", "program": "dft"}, "notes": ["Perturbation theory here doesn't take r²SCAN+U with spin. So this calculation moves atoms for the vibrations and the Born charges, and takes the electronic permittivity from HSE06, or failing that from PBEsol. It also repeats the whole in PBEsol, for comparison.", "The remaining notes are on the crystal's structure and ground state.", "In our tests on oxides, the gap in r²SCAN with a U missed measured ones by 0.5 eV on average, and was about as often too wide as too narrow.", "r²SCAN+U can choose the wrong magnetic order, or give one to a crystal that really has none.", "With a U, an order of the d orbitals can distort a crystal far more than it really does."], "caution": "The crystal's structure or ground state is in some doubt; see the notes after the results.", "structure": {"cell": {"a": 5.944, "b": 5.946, "c": 14.63, "alpha": 89.55, "beta": 89.56, "gamma": 60.28}, "sites": [["Mg", "1a", 0, 0, 0], ["Mg", "1a", 0.0012, 0.0063, 0.6271], ["Mg", "1a", 0.0022, 0.9996, 0.25], ["Mg", "1a", 0.3377, 0.3341, 0.3323], ["Mg", "1a", 0.6683, 0.6708, 0.6695], ["Mg", "1a", 0.6695, 0.6677, 0.9153], ["V", "1a", 0.1686, 0.1679, 0.7919], ["V", "1a", 0.1692, 0.6736, 0.7913], ["V", "1a", 0.3336, 0.3329, 0.9579], ["V", "1a", 0.3336, 0.3379, 0.5822], ["V", "1a", 0.3383, 0.8349, 0.4579], ["V", "1a", 0.4968, 0.0023, 0.1238], ["V", "1a", 0.4992, 0.5025, 0.1247], ["V", "1a", 0.6725, 0.6644, 0.2899], ["V", "1a", 0.6733, 0.1699, 0.7909], ["V", "1a", 0.8347, 0.8354, 0.4577], ["V", "1a", 0.8355, 0.3389, 0.4571], ["V", "1a", 0.9993, 0.5006, 0.1246], ["O", "1a", 0.0079, 0.0077, 0.8671], ["O", "1a", 0.0097, 0.996, 0.3847], ["O", "1a", 0.0331, 0.4877, 0.8714], ["O", "1a", 0.1538, 0.1692, 0.5364], ["O", "1a", 0.162, 0.69, 0.5376], ["O", "1a", 0.1744, 0.639, 0.0432], ["O", "1a", 0.1821, 0.1725, 0.0472], ["O", "1a", 0.3098, 0.8512, 0.7149], ["O", "1a", 0.3263, 0.3446, 0.1983], ["O", "1a", 0.3323, 0.3335, 0.7121], ["O", "1a", 0.3588, 0.8193, 0.2023], ["O", "1a", 0.4894, 0.4902, 0.8688], ["O", "1a", 0.4972, 0.0308, 0.8739], ["O", "1a", 0.5146, 0.972, 0.3763], ["O", "1a", 0.525, 0.5074, 0.3769], ["O", "1a", 0.6378, 0.1837, 0.0458], ["O", "1a", 0.6623, 0.6758, 0.5326], ["O", "1a", 0.6735, 0.6579, 0.0507], ["O", "1a", 0.685, 0.1591, 0.5352], ["O", "1a", 0.8108, 0.8316, 0.2052], ["O", "1a", 0.8252, 0.3613, 0.2073], ["O", "1a", 0.8418, 0.3139, 0.7131], ["O", "1a", 0.8479, 0.8474, 0.7165], ["O", "1a", 0.981, 0.5175, 0.3805]], "relaxed_in": "r²SCAN+U (U = 1 eV on V)", "starting_structure": "a calculated one from the Materials Project"}, "ground_state": {"method": "r²SCAN+U", "program": "dft", "energy_above_hull_meV_per_atom": 15, "magnetic_order": "ferrimagnetic", "kind_of_order_is_decided_in_this_method": false}, "notes_on_the_results": {"notes": ["It was stopped before it finished.", "The remaining notes are on the crystal's structure and ground state.", "The crystal's relaxation began in space group P3m1 with 42 atoms in the primitive cell, and didn't keep that symmetry.", "The crystal lies 15 meV per atom above another structure of this formula, one from the Materials Project in space group I4_1/a.", "The magnetic order is undecided, since the lowest states are too close to rank with confidence."]}, "run_times": {"this_calculation": ["r²SCAN+U finite-difference Γ-point phonons with their ground state, unfinished (42 atoms, 60 k-points, spin-polarised): 8.7 h on 16 vCPUs (Intel Xeon)."]}}